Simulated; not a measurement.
{"title": "On GaF₃(01-12) at its sixfold site, one Ga atom takes 1 OCH₃ in exchange for the surface's halide", "sort": "ligand exchange", "process": "A model of a step in thermal atomic layer etching. Materials and reagents are varied systematically, so this pair needn't be a known or workable etch.", "surface": "GaF₃(01-12) at its sixfold site. The reacting atom is one of the top Ga atoms, chosen for its bonds to F. It starts with 6 F as neighbours, of which 1 F is terminal.", "notation": "Each energy is that of its equation's right side less the left, so it's negative where energy is released. What isn't in square brackets is a gas.", "series": [{"series": "On fluorides and fluorinated surfaces, a metal atom takes 1 OCH₃ in exchange for the surface's halide", "what_changes": "the surface", "here": "GaF₃(01-12) at its sixfold site"}, {"series": "On surfaces of GaF₃, a metal atom takes 1 OCH₃ in exchange for the surface's halide", "what_changes": "the face or the site", "here": "GaF₃(01-12) at its sixfold site"}, {"series": "On GaF₃(01-12) at its sixfold site, one Ga atom takes 1 of an anionic ligand in exchange for the surface's halide", "what_changes": "the ligand", "here": "OCH₃"}, {"series": "On GaF₃(01-12) at its sixfold site, one Ga atom takes one OCH₃ after another", "what_changes": "their number", "here": 1}], "method": {"slab": "The slab was cut from the crystal, at r²SCAN+rVV10's lattice, as a stoichiometric and nonpolar one whose ending the learned potential PET-MAD chose. Both its sides were relaxed in r²SCAN+rVV10 before its lowest atoms were held. For this record DFT relaxed all but the 56 held atoms of the slab's 192 (Ga₄₈F₁₄₄), in a periodic cell of 14.21 by 14.21 Å at 86° (2.01 nm²) that is 30 Å high.", "dft": "Plane-wave PAW DFT in our DFT code, with a cutoff of 570 eV (around which the plane waves fade out), the Γ point alone, Gaussian smearing of 0.02 eV and a dipole correction. Each gas is one molecule in a box, at the same cutoff. Structures were converged on r²SCAN+rVV10's own forces, to 0.03 eV/Å unless a doubt says otherwise, by our optimiser, in which a learned potential only chooses the next point. Each energy is then a single point with a search for lower electronic states, magnetic ones included. The values in HSE06-D3(BJ), rev-vdW-DF2, RPBE and ωB97M-V are such single points on r²SCAN+rVV10's structures, and not those methods' own minima or saddles. RPBE has no dispersion term, so can put a state that dispersion binds, as it does a large adsorbed molecule, far too high. VASP 6.6.1 repeated r²SCAN+rVV10's single points, with its own PAW datasets and a cutoff of 600 eV.", "search": "Each changed surface was searched with the potential PET-MAD-S 1.6, learned from r²SCAN without spin, with D3(BJ) added, in 144 to 816 relaxations from random starts, short hot dynamics, ligands placed anew and hops of anions. Only forms in which every ligand is whole and bonded to the reacting atom, and no other metal atom has moved by over 1.6 Å, were counted. Those counts include a deeper search, from new starts and with more moves of anions, for the surface without its Ga atom and 3 F. The vacancy was also searched without the limit on moves. Molecules' shapes and spins were searched with the learned potential OrbMol-v2. DFT relaxed the lowest one or few of each, and its own lowest is given. A lower form may exist.", "crystal": "The bulk crystal is GaF₃ in the space group R-3c, relaxed in r²SCAN+rVV10, with a 5×5×5 mesh of k-points."}, "known_errors": ["This sort missed our check against the temperatures at which chlorosilanes and TiCl₄ begin to etch fluoride powders, which tests only an order. Over 17 cases, the energy of an atom's whole removal from one flat face in r²SCAN+rVV10 put 28 of 38 like pairs (74%) in the measured order, where the mark was 75% and chance gives 50%. Those cases rest on seven slabs, and no other ligand or sort of surface was tested.", "A search with twice the effort and another seed led DFT to a form of one of the changed surfaces over 0.1 eV lower in 11 of 46 repeated cases (by up to 1.33 eV). Those repeats were made without any deeper search. On halides, slabs with 1.5 to 2.1 times the atoms changed 12 cases' energies by 0.076 eV on average (2.1% of their mean size), and by at most 0.22. VASP, on the same structures and where it found the same total moments, changed 26 cases' energies by 0.035 eV on average (1.3% of their mean size), and by at most 0.18. A finer k-mesh changed 24 cases' energies by 0.007 eV on average (0.2% of their mean size), and by at most 0.08.", "With two or more ligands on the atom, one search alone can miss a far lower form. ", "Molecules and crystals passed our check of the changes between like cases, against measured or tabulated enthalpies, which include the vibrations that these energies lack. r²SCAN+rVV10's mean errors, with their shares of the enthalpies' mean size, were 0.17 eV (5%) for 19 sublimations of halides, 0.10 eV (9%) for 13 gaseous dimers and adducts, 0.31 eV (33%) for 9 gas reactions that each exchange two to four F for Cl (half of it from InF₃ alone) and 0.33 eV (35%) for 4 reactions that form gaseous acetylacetonates. In the first two groups its values mostly lie above the enthalpies. On r²SCAN+rVV10's structures the four shares were 4, 8, 50 and 52% in HSE06-D3(BJ); 11, 10, 39 and 46% in rev-vdW-DF2; 43, 42, 41 and 53% in RPBE; 4, 5, 35 and 24% in ωB97M-V.", "Energies are electronic ones, extrapolated to no smearing, with no zero-point, thermal or entropy terms and no spin–orbit coupling. They hold for this slab and coverage, and the slab's size wasn't varied for this case.", "These are differences between minima. No barrier was calculated, nor any decomposition of the ligands, and each gas is the one written molecule, though some would condense or form larger ones."], "values": [{"quantity": "energy to take up the last ligand from its acid", "definition": "[the starting surface] + CH₃OH → [the surface with 1 OCH₃ on its Ga atom and 1 F fewer] + HF", "eV": {"r²SCAN+rVV10": -0.22, "HSE06-D3(BJ)": -0.24, "rev-vdW-DF2": -0.27, "RPBE": 0.07, "ωB97M-V": -0.28, "r²SCAN+rVV10 in VASP": -0.25}, "agreement": "The 4 methods with dispersion agree on the sign, and span 0.06 eV, or 27% of r²SCAN+rVV10's value. RPBE, without dispersion, has the opposite sign to r²SCAN+rVV10."}, {"quantity": "energy for the atom to leave with its ligands", "definition": "[the surface with 1 OCH₃ on its Ga atom and 1 F fewer] → [the surface without its Ga atom and 3 F] + GaF₂(OCH₃)", "eV": {"r²SCAN+rVV10": 5.1, "HSE06-D3(BJ)": 4.54, "rev-vdW-DF2": 4.07, "RPBE": 2.24, "ωB97M-V": 4.87, "r²SCAN+rVV10 in VASP": 5.08}, "agreement": "The 4 methods with dispersion agree on the sign, and span 1.03 eV, or 20% of r²SCAN+rVV10's value. RPBE, without dispersion, has the same sign as r²SCAN+rVV10."}, {"quantity": "energy for the atom to leave as its plain halide", "definition": "[the starting surface] → [the surface without its Ga atom and 3 F] + GaF₃", "eV": {"r²SCAN+rVV10": 4.67, "HSE06-D3(BJ)": 4.11, "rev-vdW-DF2": 3.62, "RPBE": 2.06, "ωB97M-V": 4.39, "r²SCAN+rVV10 in VASP": 4.63}, "agreement": "The 4 methods with dispersion agree on the sign, and span 1.05 eV, or 22% of r²SCAN+rVV10's value. RPBE, without dispersion, has the same sign as r²SCAN+rVV10."}, {"quantity": "energy of the whole removal from this site", "definition": "[the starting surface] + CH₃OH → [the surface without its Ga atom and 3 F] + GaF₂(OCH₃) + HF", "eV": {"r²SCAN+rVV10": 4.87, "HSE06-D3(BJ)": 4.31, "rev-vdW-DF2": 3.8, "RPBE": 2.31, "ωB97M-V": 4.59, "r²SCAN+rVV10 in VASP": 4.83}, "agreement": "The 4 methods with dispersion agree on the sign, and span 1.07 eV, or 22% of r²SCAN+rVV10's value. RPBE, without dispersion, has the same sign as r²SCAN+rVV10."}, {"quantity": "energy of the vacancy's healing", "definition": "[the surface without its Ga atom and 3 F] → [the surface without its Ga atom and 3 F, with its other metal atoms free to change sites]", "eV": {"r²SCAN+rVV10": -0.97, "HSE06-D3(BJ)": -0.92, "rev-vdW-DF2": -0.96, "RPBE": -1.15, "ωB97M-V": -0.94, "r²SCAN+rVV10 in VASP": -0.98}, "agreement": "The 4 methods with dispersion agree on the sign, and span 0.05 eV, or 5% of r²SCAN+rVV10's value. RPBE, without dispersion, has the same sign as r²SCAN+rVV10."}, {"quantity": "energy of the whole removal from the bulk crystal", "definition": "[one Ga atom's share of the bulk crystal] + CH₃OH → GaF₂(OCH₃) + HF", "eV": {"r²SCAN+rVV10": 3.13, "HSE06-D3(BJ)": 2.73, "rev-vdW-DF2": 2.39, "RPBE": 1.39, "ωB97M-V": 2.96}, "agreement": "The 4 methods with dispersion agree on the sign, and span 0.74 eV, or 24% of r²SCAN+rVV10's value. RPBE, without dispersion, has the same sign as r²SCAN+rVV10."}, {"quantity": "dimerisation energy of the product", "definition": "2 GaF₂(OCH₃) → (GaF₂(OCH₃))₂", "eV": {"r²SCAN+rVV10": -2.56, "HSE06-D3(BJ)": -2.39, "rev-vdW-DF2": -2.17, "RPBE": -1.67, "ωB97M-V": -2.49, "r²SCAN+rVV10 in VASP": -2.55}, "agreement": "The 4 methods with dispersion agree on the sign, and span 0.39 eV, or 15% of r²SCAN+rVV10's value. RPBE, without dispersion, has the same sign as r²SCAN+rVV10."}, {"quantity": "energy to take up the last ligand from another reagent", "definition": "[the starting surface] + Si(CH₃)₃(OCH₃) → [the surface with 1 OCH₃ on its Ga atom and 1 F fewer] + SiF(CH₃)₃", "eV": {"r²SCAN+rVV10": -0.77, "HSE06-D3(BJ)": -0.74, "rev-vdW-DF2": -0.78, "RPBE": -0.54, "ωB97M-V": -0.8, "r²SCAN+rVV10 in VASP": -0.79}, "agreement": "The 4 methods with dispersion agree on the sign, and span 0.06 eV, or 8% of r²SCAN+rVV10's value. RPBE, without dispersion, has the same sign as r²SCAN+rVV10."}, {"quantity": "energy of the whole removal from this site by that reagent", "definition": "[the starting surface] + Si(CH₃)₃(OCH₃) → [the surface without its Ga atom and 3 F] + GaF₂(OCH₃) + SiF(CH₃)₃", "eV": {"r²SCAN+rVV10": 4.32, "HSE06-D3(BJ)": 3.8, "rev-vdW-DF2": 3.3, "RPBE": 1.69, "ωB97M-V": 4.08, "r²SCAN+rVV10 in VASP": 4.29}, "agreement": "The 4 methods with dispersion agree on the sign, and span 1.02 eV, or 24% of r²SCAN+rVV10's value. RPBE, without dispersion, has the same sign as r²SCAN+rVV10."}], "notes": ["In the search for the surface with 1 OCH₃ on its Ga atom and 1 F fewer, the learned potential met a form 0.94 eV below its own lowest, in which a ligand broke up or bonded to another atom than a metal's, and which DFT didn't calculate. That form was passed over, so the state may be metastable.", "The energies of leaving and removal are to the vacancy at the atom's own site. Adding the energy of healing gives them once its neighbours have moved."], "states": {"about": "All of these are r²SCAN+rVV10's, unless a key names another method. An atom's number is its place in the cell, and a bonded neighbour is any atom within about 1.3 times the sum of the covalent radii. A slab's gap and edges are those of the whole thin slab at its k-points, surface states and underside included, so they aren't the material's own. Where a molecule has no bound empty level, its LUMO is a state of its box. The dipole is the whole cell's, and is positive where its positive end is on top. Numbers differ from state to state. Positions are those of the reacting atom, its ligands and their bonded neighbours, or of the atoms around a vacancy, with the vacuum along +z.", "each": [{"state": "the starting surface", "formula": "Ga₄₈F₁₄₄", "bonded_neighbours_Å": {"Ga46": "F182 1.74, F141 1.92, F149 1.94, F171 1.94, F168 1.96, F128 1.96"}, "bonds_that_tie_it_to_the_surface_Å": {"Ga46": [1.92, 1.94, 1.94, 1.96, 1.96]}, "bader_charges_e": {"Ga46": 2.22}, "gap_eV": {"r²SCAN+rVV10": 4.49, "HSE06-D3(BJ)": 6.03}, "band_edges_from_the_vacuum_eV": {"r²SCAN+rVV10": {"highest_filled": -10.25, "lowest_empty": -5.76}, "HSE06-D3(BJ)": {"highest_filled": -11.43, "lowest_empty": -5.4}}, "dipole_e_Å": 0.0, "positions_Å": "Ga46 4.77 7.76 15.10; F128 5.06 7.21 13.24; F141 6.63 7.32 15.37; F149 4.32 5.91 15.44; F168 5.35 9.52 14.47; F171 2.97 8.10 14.45; F182 4.41 8.32 16.70"}, {"state": "the surface with 1 OCH₃ on its Ga atom and 1 F fewer", "formula": "Ga₄₈CH₃OF₁₄₃", "other_starts_relaxed_by_dft_lie_higher_by_eV": [0.05, 0.23, 0.52], "bonded_neighbours_Å": {"Ga46": "F181 1.75, F141 1.94, F170 1.95, F128 1.97, F167 2.00, O192 1.94"}, "bonds_that_tie_it_to_the_surface_Å": {"Ga46": [1.94, 1.95, 1.97, 2.0]}, "ligands'_bonds_to_metal_atoms_Å": ["OCH₃: O192–Ga34 1.86, O192–Ga46 1.94"], "rise_from_its_starting_place_Å": 0.05, "bader_charges_e": {"Ga46": 2.19, "O192": -1.2, "sum over the ligands": -0.58}, "gap_eV": {"r²SCAN+rVV10": 3.84, "HSE06-D3(BJ)": 5.14}, "band_edges_from_the_vacuum_eV": {"r²SCAN+rVV10": {"highest_filled": -9.28, "lowest_empty": -5.44}, "HSE06-D3(BJ)": {"highest_filled": -10.22, "lowest_empty": -5.07}}, "dipole_e_Å": 0.36, "positions_Å": "Ga34 4.50 4.28 14.69; Ga46 4.77 7.69 15.15; F128 5.03 7.17 13.27; F141 6.67 7.34 15.40; F167 5.33 9.49 14.46; F170 2.97 8.08 14.52; F181 4.49 8.43 16.72; O192 4.38 5.86 15.66; C193 4.40 5.62 17.11; H194 3.76 6.35 17.59; H195 5.42 5.71 17.47; H196 4.01 4.61 17.30"}, {"state": "CH₃OH", "formula": "CH₄O", "bonded_neighbours_Å": {"H1": "O2 0.96"}, "bader_charges_e": {"H1": 0.56, "O2": -1.11}}, {"state": "HF", "formula": "HF", "bonded_neighbours_Å": {"H1": "F2 0.92"}, "bader_charges_e": {"H1": 0.72, "F2": -0.72}}, {"state": "the surface without its Ga atom and 3 F", "formula": "Ga₄₇F₁₄₁", "other_starts_relaxed_by_dft_lie_higher_by_eV": [0.04, 0.28, 0.29, 0.38], "bonded_neighbours_Å": {"F178": "Ga34 1.86, Ga44 2.02", "F165": "Ga42 1.74", "F140": "Ga31 1.74", "F127": "Ga25 1.88, Ga34 1.93", "Ga34": "F147 1.80, F148 1.85, F178 1.86, F127 1.93, F170 1.94", "Ga44": "F168 1.84, F95 1.85, F171 1.87, F169 1.95, F178 2.02, F179 2.05", "Ga35": "F177 1.73, F162 1.84, F142 1.87, F149 1.89, F143 1.94"}, "gap_eV": {"r²SCAN+rVV10": 4.25, "HSE06-D3(BJ)": 5.78}, "dipole_e_Å": 0.52, "positions_Å": "Ga34 4.30 5.63 14.39; Ga35 4.36 0.48 15.04; Ga44 1.24 7.34 14.86; F127 5.02 6.93 13.16; F140 6.70 7.30 15.70; F165 5.46 9.54 14.65; F178 3.23 7.01 15.01"}, {"state": "GaF₂(OCH₃)", "formula": "GaCH₃OF₂", "bonded_neighbours_Å": {"Ga1": "F3 1.72, F2 1.73, O4 1.74"}, "bader_charges_e": {"Ga1": 1.99, "F2": -0.71, "F3": -0.7, "O4": -1.15}, "homo_lumo_gap_eV": {"r²SCAN+rVV10": 5.07, "HSE06-D3(BJ)": 6.19}, "positions_Å": "Ga1 7.28 7.79 7.58; F2 7.72 9.46 7.69; F3 6.17 7.35 6.35; O4 7.93 6.61 8.69; C5 8.87 6.99 9.69; H6 9.02 8.08 9.75; H7 8.51 6.64 10.66; H8 9.84 6.52 9.48"}, {"state": "GaF₃", "formula": "GaF₃", "bonded_neighbours_Å": {"Ga1": "F4 1.72, F2 1.72, F3 1.72"}, "bader_charges_e": {"Ga1": 2.07, "F4": -0.69}}, {"state": "the surface without its Ga atom and 3 F, with its other metal atoms free to change sites", "formula": "Ga₄₇F₁₄₁", "other_starts_relaxed_by_dft_lie_higher_by_eV": [0.09, 0.1, 0.11, 0.23], "bonded_neighbours_Å": {"F168": "Ga31 1.72", "Ga31": "F168 1.72, F139 1.84, F138 1.90, F165 1.91, F127 2.01", "F165": "Ga42 1.85, Ga31 1.91", "F127": "Ga25 1.86, Ga31 2.01", "Ga34": "F140 1.72, F149 1.84, F147 1.87, F146 1.92, F171 1.93", "Ga36": "F177 1.76, F146 1.85, F89 1.87, F101 1.88, F104 1.91", "Ga44": "F95 1.85, F170 1.86, F169 1.89, F172 1.95, F97 1.98, F96 1.99", "Ga15": "F174 1.71, F179 1.89, F137 1.90, F99 1.91, F95 1.92"}, "gap_eV": {"r²SCAN+rVV10": 4.44, "HSE06-D3(BJ)": 5.98}, "dipole_e_Å": 0.3}, {"state": "(GaF₂(OCH₃))₂", "formula": "Ga₂C₂H₆O₂F₄", "bonded_neighbours_Å": {"Ga1": "F3 1.73, F2 1.73, O12 1.90, O4 1.90", "Ga9": "F11 1.73, F10 1.73, O12 1.90, O4 1.90"}, "bader_charges_e": {"Ga1": 2.05, "Ga9": 2.05, "F11": -0.72, "O12": -1.22}}, {"state": "Si(CH₃)₃(OCH₃)", "formula": "SiC₄H₁₂O", "bonded_neighbours_Å": {"Si1": "O14 1.65, C6 1.86, C10 1.87, C2 1.87"}, "bader_charges_e": {"Si1": 3.05, "C10": -0.73, "O14": -1.42}}, {"state": "SiF(CH₃)₃", "formula": "SiC₃H₉F", "bonded_neighbours_Å": {"Si1": "F2 1.61, C11 1.86, C3 1.86, C7 1.86"}, "bader_charges_e": {"Si1": 3.06, "F2": -0.88, "C11": -0.75}}]}, "run_times": ["r²SCAN+rVV10 relaxation in our DFT code, with the learned potential PET-MAD choosing the steps, 15 runs (188 to 196 atoms): 59 to 524 s each on 16 vCPUs (AMD EPYC, Intel Xeon).", "r²SCAN+rVV10 single point in our DFT code, with a search for lower electronic states, 15 runs (188 to 196 atoms): 106 to 693 s each on 16 vCPUs (AMD EPYC, Intel Xeon).", "search for low forms with the learned potential PET-MAD and D3(BJ), 6 runs (188 to 196 atoms): 1,902 to 7,523 s each on 16 vCPUs (AMD EPYC, Intel Xeon).", "rev-vdW-DF2 single point in our DFT code, with a search for lower electronic states, 4 runs (188 to 196 atoms): 71 to 218 s each on 16 vCPUs (AMD EPYC, Intel Xeon).", "RPBE single point in our DFT code, with a search for lower electronic states, 4 runs (188 to 196 atoms): 50 to 232 s each on 16 vCPUs (AMD EPYC, Intel Xeon).", "HSE06-D3(BJ) single point in our DFT code, with a search for lower electronic states (192 atoms): 21 s on one H200.", "ωB97M-V single point in our DFT code, with a search for lower electronic states (192 atoms): 58 s on one H200.", "HSE06-D3(BJ) single point in our DFT code, with a search for lower electronic states, 3 runs (188 to 196 atoms): 686 to 1,233 s each on 16 vCPUs (AMD EPYC, AMD EPYC 9755, Intel Xeon).", "a run of our DFT code that needed more memory, 3 runs (188 to 196 atoms): 745 to 1,726 s each on 16 vCPUs (Intel Xeon, Intel Xeon 6975P-C).", "ωB97M-V single point in our DFT code, with a search for lower electronic states, 3 runs (188 to 196 atoms): 56 to 103 s each on one H100.", "search for a molecule's low forms with the learned potential OrbMol-v2, 7 runs (2 to 18 atoms): 9 to 36 s each on 8 vCPUs (AMD EPYC, Intel Xeon).", "r²SCAN+rVV10 relaxation of a molecule in our DFT code, with the learned potential OrbMol-v2 choosing the steps, 7 runs (2 to 18 atoms): 12 to 242 s each on 16 vCPUs (AMD EPYC, Intel Xeon).", "r²SCAN+rVV10 single point of a molecule in our DFT code, with a search for lower electronic states, 6 runs (2 to 18 atoms): 29 to 199 s each on 8 vCPUs (AMD EPYC, Intel Xeon).", "rev-vdW-DF2 single point of a molecule in our DFT code, with a search for lower electronic states, 6 runs (2 to 18 atoms): 18 to 75 s each on 8 vCPUs (AMD EPYC, Intel Xeon).", "RPBE single point of a molecule in our DFT code, with a search for lower electronic states, 6 runs (2 to 18 atoms): 9 to 64 s each on 8 vCPUs (AMD EPYC, Intel Xeon).", "HSE06-D3(BJ) single point of a molecule in our DFT code, with a search for lower electronic states, 4 runs (2 to 14 atoms): 19 to 38 s each on 8 vCPUs (AMD EPYC).", "ωB97M-V single point of a molecule in our DFT code, with a search for lower electronic states, 3 runs (2 to 6 atoms): 61 to 80 s each on 8 vCPUs (AMD EPYC).", "HSE06-D3(BJ) single point of a molecule in our DFT code, with a search for lower electronic states, 2 runs (8 to 16 atoms): 59 to 66 s each on 16 vCPUs (AMD EPYC, Intel Xeon).", "ωB97M-V single point of a molecule in our DFT code, with a search for lower electronic states, 2 runs (8 to 16 atoms): 148 to 442 s each on 16 vCPUs (Intel Xeon).", "r²SCAN+rVV10 single point of a molecule in our DFT code, with a search for lower electronic states (16 atoms): 114 s on 16 vCPUs (Intel Xeon).", "rev-vdW-DF2 single point of a molecule in our DFT code, with a search for lower electronic states (16 atoms): 35 s on 16 vCPUs (AMD EPYC).", "RPBE single point of a molecule in our DFT code, with a search for lower electronic states (16 atoms): 26 s on 16 vCPUs (AMD EPYC).", "HSE06-D3(BJ) single point of a molecule in our DFT code, with a search for lower electronic states (18 atoms): 10 s on one H200.", "ωB97M-V single point of a molecule in our DFT code, with a search for lower electronic states, 2 runs (14 to 18 atoms): 18 to 20 s each on one H200.", "a run of our DFT code that needed more memory (14 atoms): 55 s on 8 vCPUs (AMD EPYC).", "r²SCAN+rVV10 single point of the bulk crystal in our DFT code, with a search for lower electronic states (8 atoms): 5 s on 16 vCPUs (AMD EPYC).", "rev-vdW-DF2 single point of the bulk crystal in our DFT code, with a search for lower electronic states (8 atoms): 5 s on 16 vCPUs (AMD EPYC).", "RPBE single point of the bulk crystal in our DFT code, with a search for lower electronic states (8 atoms): 4 s on 16 vCPUs (AMD EPYC).", "HSE06-D3(BJ) single point of the bulk crystal in our DFT code, with a search for lower electronic states (8 atoms): 56 s on 16 vCPUs (AMD EPYC).", "ωB97M-V single point of the bulk crystal in our DFT code, with a search for lower electronic states (8 atoms): 18 s on one H200."]}